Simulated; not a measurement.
{"material": "amorphous Al₀.₇Ti₀.₃O₁.₆₅ on monolayer WS₂", "family": "amorphous insulators on monolayer channels", "design": {"channel": "WS2", "host": "Al", "guest": "Ti", "share": 0.3, "nitrogen": 0}, "what": "one periodic stack of amorphous Al₀.₇Ti₀.₃O₁.₆₅ and monolayer WS₂, with two interfaces", "formula": "Al34Ti15W12H8O85S24", "method": "A stack is periodic, with one perfect trigonal prismatic sheet of 12 formula units between the two faces of a film of the insulator. The film was melted and quenched alone by the learned potential PET-MAD, with every mass set to 25 u, and four hydrogens on each face, which extra anions balance (two H₂O in an oxide). Restraints kept it within 21 Å, the anions apart, and each hydrogen on an anion near its face. That potential, with D3's dispersion, laid the sheet on the film and set the stack's height. Then r²SCAN+rVV10 relaxed its atoms for up to about eight steps at Γ, and r²SCAN at one other k-point lined up the sheet and the film's middle by the potentials at their atoms. The insulator's edges are medians over 6 cells of the glass alone, which PET-MAD quenched and r²SCAN relaxed. They are from PBE0 with 1/ε∞ of exact exchange, in one snapshot of PET-MAD's zero-point and 300 K vibrations. The sheet is cut from the 2H crystal, as r²SCAN+rVV10 relaxes that. Its edges are the free sheet's in HSE06, each moved as spin–orbit coupling moves r²SCAN's. The code is our DFT code, but for the crystal, the spin–orbit shifts and the glass's ε∞, which are VASP's.", "check_against_measurements": {"summary": "This method failed its check, against 20 barriers for holes by photoemission on MoS₂ and WS₂ of one or more layers. A change of insulator was 1.31 eV off (root mean square), where 0.5 was allowed and predicting no change gives 1.28. The values were 1.0 eV off, and the worst, one each of TiO₂ and ZnO, 2.5 eV. Three changes of channel on silica were 0.95 eV off, against 0.57. Six conduction edges by internal photoemission were from 0.4 eV too low to 1.4 eV too high. These figures are from before hydrogen was tethered to the anions in the melt. The channel's gap, which the barrier for electrons subtracts, is unchecked, as are the density, the permittivity and the bonds.", "properties": {}}, "caveats": ["The barriers rest on the dipoles of the film's faces, which the potential and the assumed amount of hydrogen set, and the standard errors leave that out. The potential feels no long-range field, and nothing keeps a film unpolarised. So a stack's barriers are for the film's middle, between faces whose own can differ by 2 eV. An insulator that is grown on a sheet may meet it quite differently, and its screening of the sheet's gap isn't included.", "A stack has a gap if r²SCAN gives it over 0.3 eV at its one k-point. The others are averaged in, and the mean is unsound if they are the majority.", "By our own rule, a cell is partly crystallised if its cations' strongest Bragg peak is over half a perfect crystal's. Glassy ones have 0.15 to 0.4 of it, and some lie between.", "The hybrid's gaps of these glasses can miss those of real films by about 2 eV either way. Silica's is 9.9 eV against a measured 8.9 (Afanas'ev and Stesmans, 2000).", "The quick quench leaves defects in some films, such as molecules of water, or silicon with under four anions."], "against_photoemission": "This very pair wasn't compared. In the check's Al₂O₃ on monolayer WS₂, the barrier for holes is 0.32 eV above one group's measured value. This design may miss by another amount.", "this_stack": {"electron_barrier_ev": 1.111, "hole_barrier_ev": 2.858, "r2scan_gap_at_one_k_point_ev": 1.969}, "mean_of_all_stacks": {"electron_barrier_ev": 0.918, "hole_barrier_ev": 3.051, "percent_with_a_gap": 100.0}, "partly_crystallised": false, "strongest_bragg_peak_of_the_cations": 0.248, "closest_pair_across_without_hydrogen": {"atoms": "S–O", "angstrom": 2.98}, "hydrogens_on_no_anion": 0, "oxygens_with_two_or_more_hydrogens": 1, "quench_ps": 14.1, "structure_from_learned_potential": {"lattice_angstrom": [[10.97, 0.0, 0.0], [-5.485, 9.5, 0.0], [0.0, 0.0, 24.118]], "sites_fractional": [["W", 0.1596, 0.6593, 0.0622], ["S", 0.8265, 0.3262, 0.9971], ["S", 0.8243, 0.3219, 0.1264], ["W", 0.3257, 0.9911, 0.0626], ["S", 0.9918, 0.6582, 0.9982], ["S", 0.9938, 0.6584, 0.128], ["W", 0.1585, 0.1578, 0.0631], ["S", 0.826, 0.8232, 0.9978], ["S", 0.8257, 0.8262, 0.1277], ["W", 0.3272, 0.4912, 0.0623], ["S", 0.9933, 0.1579, 0.9973], ["S", 0.9908, 0.1582, 0.1271], ["W", 0.4909, 0.8228, 0.0614], ["S", 0.1602, 0.4915, 0.9975], ["S", 0.1604, 0.4923, 0.1258], ["W", 0.4923, 0.3243, 0.0633], ["S", 0.1586, 0.9914, 0.9982], ["S", 0.1597, 0.9918, 0.1281], ["W", 0.6599, 0.6583, 0.0632], ["S", 0.3257, 0.3236, 0.9985], ["S", 0.3257, 0.3253, 0.128], ["W", 0.8266, 0.991, 0.0617], ["S", 0.4938, 0.6562, 0.9975], ["S", 0.4924, 0.6585, 0.1273], ["W", 0.6581, 0.1582, 0.0611], ["S", 0.3252, 0.8249, 0.997], ["S", 0.3265, 0.8246, 0.127], ["W", 0.827, 0.4914, 0.0635], ["S", 0.4911, 0.1592, 0.9973], ["S", 0.4931, 0.1577, 0.1273], ["W", 0.9926, 0.8248, 0.0632], ["S", 0.6612, 0.4915, 1.0], ["S", 0.6591, 0.4914, 0.1284], ["W", 0.9919, 0.3239, 0.0619], ["S", 0.6594, 0.9904, 0.9965], ["S", 0.6573, 0.9907, 0.1243], ["O", 0.5523, 0.4061, 0.6652], ["O", 0.4395, 0.1217, 0.6221], ["O", 0.4971, 0.8683, 0.8003], ["Al", 0.7142, 0.8683, 0.5426], ["Al", 0.4333, 0.4476, 0.8413], ["Al", 0.1438, 0.389, 0.6178], ["O", 0.0551, 0.577, 0.8177], ["O", 0.2845, 0.3924, 0.6656], ["O", 0.7842, 0.1174, 0.7999], ["O", 0.9282, 0.5101, 0.3159], ["O", 0.9371, 0.6975, 0.4997], ["O", 0.7703, 0.3777, 0.811], ["Al", 0.6629, 0.9659, 0.4187], ["Ti", 0.996, 0.2019, 0.3702], ["Ti", 0.2767, 0.1866, 0.433], ["O", 0.5043, 0.5984, 0.4906], ["O", 0.0832, 0.9591, 0.5836], ["Al", 0.8484, 0.0755, 0.6139], ["Al", 0.3834, 0.1691, 0.7698], ["O", 0.2373, 0.0134, 0.3876], ["Al", 0.8292, 0.7169, 0.3777], ["O", 0.2637, 0.9868, 0.7933], ["Ti", 0.7756, 0.9194, 0.2944], ["O", 0.618, 0.1042, 0.418], ["O", 0.0216, 0.0656, 0.7686], ["Ti", 0.2406, 0.6846, 0.5726], ["Al", 0.6829, 0.9401, 0.8151], ["Al", 0.7025, 0.8392, 0.6821], ["O", 0.0667, 0.5362, 0.4258], ["O", 0.2305, 0.4431, 0.546], ["O", 0.95, 0.3026, 0.515], ["O", 0.8538, 0.0753, 0.4233], ["Al", 0.5889, 0.5841, 0.2961], ["Al", 0.4046, 0.4487, 0.5378], ["Al", 0.0621, 0.6939, 0.3302], ["Al", 0.4043, 0.5774, 0.6516], ["O", 0.3072, 0.554, 0.4319], ["O", 0.6743, 0.7501, 0.2639], ["O", 0.8093, 0.2594, 0.7137], ["O", 0.655, 0.9522, 0.3419], ["O", 0.6747, 0.2515, 0.5269], ["O", 0.7787, 0.7517, 0.549], ["Ti", 0.3737, 0.2851, 0.6519], ["Al", 0.4492, 0.7226, 0.4688], ["O", 0.9195, 0.7722, 0.7711], ["O", 0.6988, 0.841, 0.7603], ["O", 0.7947, 0.6157, 0.8506], ["O", 0.255, 0.5876, 0.6327], ["Al", 0.4487, 0.2815, 0.3071], ["O", 0.0478, 0.1994, 0.6084], ["Ti", 0.0842, 0.9496, 0.7585], ["O", 0.7508, 0.7063, 0.6742], ["O", 0.9916, 0.0886, 0.2923], ["O", 0.083, 0.8723, 0.6898], ["O", 0.4571, 0.8295, 0.409], ["O", 0.2356, 0.8308, 0.4562], ["O", 0.4295, 0.7641, 0.2657], ["Ti", 0.6811, 0.5434, 0.6127], ["O", 0.6112, 0.2706, 0.3193], ["Al", 0.7517, 0.4322, 0.3496], ["O", 0.226, 0.6953, 0.3402], ["Al", 0.913, 0.7119, 0.6871], ["Al", 0.956, 0.3721, 0.2952], ["Al", 0.9601, 0.1507, 0.4837], ["O", 0.8462, 0.0324, 0.6866], ["Ti", 0.889, 0.5594, 0.7996], ["O", 0.2697, 0.4445, 0.8582], ["O", 0.7767, 0.0312, 0.2369], ["O", 0.2265, 0.8298, 0.5998], ["O", 0.6332, 0.8668, 0.48], ["O", 0.2986, 0.5952, 0.7689], ["O", 0.1307, 0.1514, 0.3783], ["Al", 0.8691, 0.4086, 0.6723], ["O", 0.5022, 0.5563, 0.5986], ["Al", 0.0617, 0.6839, 0.4566], ["Al", 0.1913, 0.5418, 0.3772], ["Al", 0.6096, 0.1998, 0.5965], ["Al", 0.8497, 0.3249, 0.5667], ["O", 0.3734, 0.3507, 0.4739], ["O", 0.8958, 0.552, 0.7168], ["Al", 0.4817, 0.7066, 0.7656], ["Al", 0.6341, 0.1221, 0.3401], ["Al", 0.422, 0.8204, 0.3314], ["O", 0.4955, 0.601, 0.3551], ["O", 0.0938, 0.5907, 0.5233], ["O", 0.6894, 0.8917, 0.6125], ["O", 0.9931, 0.3307, 0.8713], ["O", 0.0567, 0.3284, 0.7568], ["Ti", 0.3703, 0.9711, 0.4166], ["Al", 0.6196, 0.2439, 0.4583], ["Ti", 0.7444, 0.7333, 0.8189], ["O", 0.4427, 0.9918, 0.3377], ["Ti", 0.1196, 0.4511, 0.4848], ["O", 0.7418, 0.3816, 0.6186], ["O", 0.4005, 0.3144, 0.7973], ["O", 0.526, 0.1301, 0.772], ["O", 0.8298, 0.2243, 0.3328], ["O", 0.119, 0.1325, 0.4907], ["O", 0.873, 0.8784, 0.3499], ["O", 0.749, 0.1607, 0.6046], ["Al", 0.1339, 0.1292, 0.5641], ["O", 0.9788, 0.3478, 0.2273], ["O", 0.2881, 0.1353, 0.2856], ["O", 0.511, 0.717, 0.6937], ["O", 0.2933, 0.1338, 0.7039], ["O", 0.9013, 0.6557, 0.6155], ["O", 0.3518, 0.8968, 0.7027], ["Ti", 0.4831, 0.5077, 0.4175], ["Al", 0.9216, 0.1531, 0.7425], ["O", 0.4252, 0.141, 0.4583], ["O", 0.5441, 0.6125, 0.8075], ["Ti", 0.1453, 0.4702, 0.8035], ["O", 0.5105, 0.4512, 0.9034], ["Ti", 0.1348, 0.0162, 0.3209], ["Al", 0.9594, 0.7898, 0.5642], ["O", 0.3172, 0.2645, 0.578], ["O", 0.6453, 0.4797, 0.5413], ["O", 0.7208, 0.3961, 0.4206], ["Al", 0.4004, 0.9432, 0.7711], ["O", 0.7427, 0.8631, 0.8639], ["O", 0.9831, 0.709, 0.3929], ["O", 0.7317, 0.5772, 0.33], ["O", 0.0877, 0.843, 0.2946], ["O", 0.1023, 0.3906, 0.3348], ["O", 0.9879, 0.4091, 0.6214], ["O", 0.4155, 0.3255, 0.3777], ["O", 0.6992, 0.6393, 0.4299], ["O", 0.4952, 0.4244, 0.2653], ["Ti", 0.2777, 0.9592, 0.6526], ["Al", 0.7129, 0.2245, 0.7738], ["O", 0.3912, 0.7532, 0.5322], ["Al", 0.7467, 0.6226, 0.4967], ["O", 0.0739, 0.3028, 0.4345], ["O", 0.8681, 0.0354, 0.5397], ["H", 0.5111, 0.7631, 0.2517], ["H", 0.7014, 0.9915, 0.21], ["H", 0.0586, 0.4195, 0.2076], ["H", 0.0048, 0.144, 0.2591], ["H", 0.9234, 0.2415, 0.855], ["H", 0.2211, 0.3923, 0.891], ["H", 0.606, 0.471, 0.9009], ["H", 0.9387, 0.3713, 0.8854]]}, "structure_after_r2scan": {"lattice_angstrom": [[10.97, 0.0, 0.0], [-5.485, 9.5, 0.0], [0.0, 0.0, 24.118]], "sites_fractional": [["W", 0.1551, 0.644, 0.053], ["S", 0.8219, 0.311, 0.988], ["S", 0.8206, 0.3083, 0.1181], ["W", 0.3219, 0.9766, 0.053], ["S", 0.9878, 0.6433, 0.9882], ["S", 0.9891, 0.6433, 0.1188], ["W", 0.1547, 0.1432, 0.0536], ["S", 0.8225, 0.8096, 0.9882], ["S", 0.8217, 0.8102, 0.1186], ["W", 0.3227, 0.4763, 0.0529], ["S", 0.9886, 0.1427, 0.9881], ["S", 0.9878, 0.143, 0.1185], ["W", 0.4871, 0.8084, 0.0522], ["S", 0.1551, 0.4766, 0.9882], ["S", 0.1561, 0.4769, 0.1172], ["W", 0.4882, 0.3099, 0.0532], ["S", 0.1544, 0.9765, 0.9884], ["S", 0.1556, 0.9765, 0.1185], ["W", 0.6554, 0.6435, 0.0533], ["S", 0.3205, 0.3084, 0.9883], ["S", 0.322, 0.3102, 0.1185], ["W", 0.8221, 0.9763, 0.0529], ["S", 0.4891, 0.6422, 0.9873], ["S", 0.4883, 0.6433, 0.118], ["W", 0.6542, 0.1434, 0.0525], ["S", 0.3209, 0.8098, 0.9874], ["S", 0.3222, 0.8099, 0.1179], ["W", 0.8222, 0.4768, 0.0537], ["S", 0.4877, 0.1437, 0.9876], ["S", 0.4884, 0.1432, 0.1181], ["W", 0.9883, 0.8096, 0.0536], ["S", 0.6565, 0.477, 0.989], ["S", 0.6549, 0.4766, 0.1187], ["W", 0.9877, 0.309, 0.0532], ["S", 0.655, 0.9764, 0.9876], ["S", 0.653, 0.9753, 0.1166], ["O", 0.5559, 0.4175, 0.6682], ["O", 0.4366, 0.0867, 0.6119], ["O", 0.4922, 0.8749, 0.7989], ["Al", 0.7258, 0.8727, 0.5455], ["Al", 0.4252, 0.4342, 0.8286], ["Al", 0.1421, 0.4056, 0.6197], ["O", 0.0429, 0.5705, 0.8236], ["O", 0.2819, 0.4239, 0.6701], ["O", 0.7802, 0.1203, 0.8013], ["O", 0.927, 0.5139, 0.3192], ["O", 0.9629, 0.7173, 0.5077], ["O", 0.7548, 0.372, 0.8138], ["Al", 0.6696, 0.9698, 0.4214], ["Ti", 0.0, 0.2072, 0.3727], ["Ti", 0.284, 0.1923, 0.4361], ["O", 0.5021, 0.5984, 0.4915], ["O", 0.0975, 0.9829, 0.5961], ["Al", 0.8522, 0.0805, 0.6164], ["Al", 0.3798, 0.1706, 0.7616], ["O", 0.2397, 0.0167, 0.3918], ["Al", 0.8374, 0.7284, 0.3826], ["O", 0.2619, 0.9962, 0.7902], ["Ti", 0.782, 0.9266, 0.2973], ["O", 0.6255, 0.1105, 0.4203], ["O", 0.0178, 0.0698, 0.7708], ["Ti", 0.2463, 0.7072, 0.5703], ["Al", 0.6768, 0.9432, 0.8167], ["Al", 0.7026, 0.8465, 0.6846], ["O", 0.0479, 0.5289, 0.4293], ["O", 0.2326, 0.4454, 0.5493], ["O", 0.954, 0.3054, 0.5186], ["O", 0.8606, 0.0828, 0.4267], ["Al", 0.5878, 0.5898, 0.3042], ["Al", 0.4052, 0.4531, 0.5413], ["Al", 0.0607, 0.6984, 0.3328], ["Al", 0.4058, 0.6037, 0.649], ["O", 0.2916, 0.5678, 0.4403], ["O", 0.6755, 0.7543, 0.2713], ["O", 0.8117, 0.2642, 0.7158], ["O", 0.6637, 0.9609, 0.3442], ["O", 0.6819, 0.2599, 0.5282], ["O", 0.7989, 0.7647, 0.5581], ["Ti", 0.3717, 0.3195, 0.6621], ["Al", 0.4529, 0.7271, 0.4712], ["O", 0.9085, 0.7688, 0.7765], ["O", 0.6959, 0.8441, 0.7631], ["O", 0.782, 0.6132, 0.8543], ["O", 0.2553, 0.6107, 0.63], ["Al", 0.4506, 0.2841, 0.3113], ["O", 0.0509, 0.2146, 0.6137], ["Ti", 0.0716, 0.9452, 0.7637], ["O", 0.7462, 0.7101, 0.6783], ["O", 0.999, 0.0987, 0.2959], ["O", 0.0704, 0.8747, 0.6956], ["O", 0.466, 0.8351, 0.4115], ["O", 0.2426, 0.8314, 0.4589], ["O", 0.4197, 0.7363, 0.2769], ["Ti", 0.6861, 0.5553, 0.6161], ["O", 0.6142, 0.2742, 0.3219], ["Al", 0.7517, 0.4364, 0.3528], ["O", 0.2219, 0.6992, 0.3462], ["Al", 0.9051, 0.7122, 0.6944], ["Al", 0.9583, 0.3778, 0.2964], ["Al", 0.9677, 0.1573, 0.4873], ["O", 0.8447, 0.0365, 0.689], ["Ti", 0.8773, 0.5533, 0.8048], ["O", 0.266, 0.4274, 0.8529], ["O", 0.7846, 0.0321, 0.2367], ["O", 0.1777, 0.819, 0.5952], ["O", 0.6436, 0.8683, 0.4821], ["O", 0.2922, 0.6039, 0.7727], ["O", 0.1336, 0.1543, 0.383], ["Al", 0.8645, 0.4138, 0.6748], ["O", 0.5023, 0.5657, 0.6008], ["Al", 0.0673, 0.6886, 0.4591], ["Al", 0.1805, 0.5427, 0.3827], ["Al", 0.611, 0.1971, 0.5965], ["Al", 0.8518, 0.3295, 0.5687], ["O", 0.3925, 0.3534, 0.4798], ["O", 0.8862, 0.5504, 0.7227], ["Al", 0.4755, 0.711, 0.767], ["Al", 0.6384, 0.1256, 0.3426], ["Al", 0.4167, 0.8186, 0.3366], ["O", 0.5078, 0.6003, 0.3692], ["O", 0.1004, 0.5948, 0.5254], ["O", 0.6916, 0.8961, 0.6141], ["O", 0.9944, 0.3223, 0.8712], ["O", 0.055, 0.3341, 0.7583], ["Ti", 0.3738, 0.9742, 0.4193], ["Al", 0.6201, 0.2461, 0.4607], ["Ti", 0.7339, 0.7318, 0.8223], ["O", 0.4456, 0.9935, 0.3406], ["Ti", 0.1236, 0.4568, 0.4873], ["O", 0.7347, 0.3781, 0.6221], ["O", 0.3938, 0.3292, 0.7708], ["O", 0.5211, 0.1319, 0.7656], ["O", 0.8334, 0.2295, 0.3344], ["O", 0.1299, 0.146, 0.4971], ["O", 0.8807, 0.8885, 0.3539], ["O", 0.7538, 0.1652, 0.6059], ["Al", 0.1417, 0.1473, 0.5712], ["O", 0.9903, 0.3636, 0.2284], ["O", 0.2912, 0.1378, 0.2897], ["O", 0.5089, 0.7325, 0.6953], ["O", 0.2988, 0.1379, 0.6938], ["O", 0.9007, 0.6551, 0.6231], ["O", 0.3331, 0.898, 0.6988], ["Ti", 0.5214, 0.5084, 0.4265], ["Al", 0.9189, 0.1592, 0.744], ["O", 0.428, 0.1388, 0.4624], ["O", 0.5356, 0.6119, 0.8074], ["Ti", 0.1399, 0.4714, 0.8063], ["O", 0.491, 0.3875, 0.8839], ["Ti", 0.1374, 0.0213, 0.325], ["Al", 0.9992, 0.8018, 0.576], ["O", 0.3251, 0.28, 0.5875], ["O", 0.6604, 0.4966, 0.5447], ["O", 0.7042, 0.4017, 0.4232], ["Al", 0.3931, 0.9442, 0.7663], ["O", 0.7299, 0.8618, 0.8664], ["O", 0.9885, 0.7169, 0.3968], ["O", 0.7334, 0.5845, 0.3374], ["O", 0.0872, 0.8477, 0.298], ["O", 0.1023, 0.3953, 0.338], ["O", 0.9861, 0.4209, 0.6238], ["O", 0.4192, 0.3217, 0.3828], ["O", 0.7244, 0.6584, 0.44], ["O", 0.4947, 0.4313, 0.273], ["Ti", 0.2704, 0.9719, 0.6466], ["Al", 0.7072, 0.225, 0.7738], ["O", 0.4058, 0.7747, 0.5348], ["Al", 0.7778, 0.6443, 0.5058], ["O", 0.0802, 0.3087, 0.4369], ["O", 0.8782, 0.0413, 0.5435], ["H", 0.5037, 0.7577, 0.2569], ["H", 0.7205, 0.9911, 0.2058], ["H", 0.0828, 0.425, 0.2138], ["H", 0.0112, 0.1504, 0.2617], ["H", 0.9153, 0.2404, 0.8539], ["H", 0.2196, 0.367, 0.8843], ["H", 0.5907, 0.4223, 0.8841], ["H", 0.9522, 0.3592, 0.8966]]}, "definitions": "The barrier for holes is the channel's valence edge less the insulator's, and that for electrons is the insulator's conduction edge less the channel's. By our own rule, the glass's valence edge passes over one filled level for every 20 anions, which in oxides usually puts it 0.2 to 0.7 eV under the highest, and with nitrogen can put it further. Its conduction edge passes over up to as many empty levels that are spread over fewer than ten atoms.", "run_times": ["r²SCAN and HSE06 on the channel in our DFT code, 2 runs (3 to 12 atoms): 22 to 28 s each on 16 vCPUs (AMD EPYC, Intel Xeon).", "melt, quench and vibrations of the glass with PET-MAD, 6 runs (114 atoms): 2,612 to 3,048 s each on 4 vCPUs (AMD EPYC).", "r²SCAN relaxation of the glass in our DFT code, 6 runs (114 atoms): 104 to 600 s each on 16 vCPUs (AMD EPYC, Intel Xeon).", "levels of the glass in our DFT code, once with HSE06 and twice with dielectric-dependent PBE0, 6 runs (114 atoms): 201 to 953 s each on 16 vCPUs (AMD EPYC).", "melt and quench of the film with PET-MAD, 16 runs (142 atoms): 2,264 to 2,552 s each on 4 vCPUs (AMD EPYC).", "relaxation of the sheet on the film with PET-MAD and D3, 16 runs (178 atoms): 269 to 775 s each on 4 vCPUs (AMD EPYC, Intel Xeon).", "r²SCAN+rVV10 relaxation of the stack in our DFT code, 16 runs (178 atoms): 60 to 148 s each on 16 vCPUs (AMD EPYC, Intel Xeon)."]}